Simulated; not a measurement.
{"formula": "Sr2Pd3Al5", "space_group": "Ibam", "property": "Bader charges", "method": {"name": "r²SCAN, with Bader's analysis of the density", "program": "our DFT code", "known_error": "In our tests on over 100 crystals, our DFT code's and VASP's mean charges of an element differed by 0.01 e in the median, and by about 0.3 e at most, in perchlorates, where our DFT code's match a calculation with all the electrons."}, "notes": ["Sites are numbered by element in the order of the structure's list, and are given only where an element's atoms differ by 0.05 e or more.", "A Bader charge is not an oxidation state: in a salt it's usually smaller, and in an alloy it also counts how the atoms share the space.", "Our own script averages the atoms' charges, and gives any maximum of the density on a bond between two like atoms of a non-metal or metalloid to those atoms.", "Electrons between the atoms, as in an electride, count as an atom's unless the density has a maximum there."], "structure": {"cell": {"a": 10.625, "b": 12.697, "c": 6}, "sites": [["Sr", "8j", 0.2301, 0.362, 0], ["Pd", "4a", 0, 0, 0.25], ["Pd", "8j", 0.1038, 0.6355, 0], ["Al", "4b", 0.5, 0, 0.25], ["Al", "8g", 0, 0.2209, 0.25], ["Al", "8j", 0.1537, 0.0979, 0]], "relaxed_in": "r²SCAN", "starting_structure": "a calculated one from the Alexandria database"}, "values": {"mean_charges_e": {"Sr": 1.34, "Pd": -2.25, "Al": 0.81}, "charges_of_unlike_sites_e": {"Pd1": -1.94, "Pd2": -2.4, "Al1": 1.4, "Al2": 0.62, "Al3": 0.71}, "mean_basin_volumes_Å3": {"Sr": 18.4, "Pd": 30.7, "Al": 14.7}}, "ground_state": {"method": "r²SCAN", "program": "our DFT code", "energy_above_hull_meV_per_atom": 61, "magnetic_order": "none"}, "run_times": {"this_property": ["Our DFT code, r²SCAN single point with Bader charges (20 atoms, 256 k-points): 13 s on 16 vCPUs (AMD EPYC)."]}}